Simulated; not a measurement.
{"formula": "SrNi3", "space_group": "R-3m", "property": "Bader charges", "method": {"name": "r²SCAN, with Bader's analysis of the density", "program": "our DFT code", "known_error": "In our tests on over 100 crystals, our DFT code's and VASP's mean charges of an element differed by 0.01 e in the median, and by about 0.3 e at most, in perchlorates, where our DFT code's match a calculation with all the electrons."}, "notes": ["A Bader charge is not an oxidation state: in a salt it's usually smaller, and in an alloy it also counts how the atoms share the space.", "Our own script averages the atoms' charges, and gives any maximum of the density on a bond between two like atoms of a non-metal or metalloid to those atoms.", "Electrons between the atoms, as in an electride, count as an atom's unless the density has a maximum there."], "caution": "The crystal's structure or ground state is in some doubt; see the notes after the results.", "values": {"mean_charges_e": {"Sr": 1.33, "Ni": -0.44}, "mean_basin_volumes_Å3": {"Sr": 20.1, "Ni": 17.3}}, "structure": {"cell": {"a": 4.038, "c": 15.322}, "sites": [["Sr", "3a", 0, 0, 0], ["Ni", "3b", 0, 0, 0.5], ["Ni", "6c", 0, 0, 0.1847]], "relaxed_in": "r²SCAN", "starting_structure": "a calculated one from the Alexandria database"}, "ground_state": {"method": "r²SCAN", "program": "our DFT code", "energy_above_hull_meV_per_atom": 27, "magnetic_order": "ferromagnetic", "kind_of_order_is_decided_in_this_method": false}, "notes_on_the_results": {"notes": ["The remaining notes are on the crystal's structure and ground state.", "The magnetic order is undecided, since the lowest states are too close to rank with confidence. DFT often gives a metal weak moments that the real one lacks, so this one's may not be real."]}, "run_times": {"this_property": ["Our DFT code, r²SCAN single point with Bader charges (4 atoms, 4,000 k-points, spin-polarised): 35 s on 16 vCPUs (AMD EPYC)."]}}